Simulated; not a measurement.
{"formula": "C10H9NO4", "space_group": "P-1", "property": "band gap under pressure", "method": {"name": "r²SCAN+rVV10, from cells of slightly less and more volume with the shape and atoms relaxed, at 0 K", "program": "dft", "known_error": "In our tests of r²SCAN on nine mostly stiff crystals without moments, the gap's dE/d ln V was on average 1.0 eV from the measured one and its dE/dP 7 meV per GPa, though a soft crystal's error per GPa can be many times that."}, "notes": ["Its molecules, chains or layers are only weakly bound to one another, so the modulus, and any slope per GPa, is rough.", "The remaining notes are on the crystal's structure and ground state.", "In a crystal of molecules, the gap in r²SCAN+rVV10 was typically 35 to 45% narrower than by G₀W₀ in our tests."], "caution": "The crystal's structure or ground state is in some doubt; see the notes after the results.", "structure": {"cell": {"a": 6.941, "b": 8.023, "c": 8.239, "alpha": 75.52, "beta": 81.52, "gamma": 85.45}, "sites": [["C", "2i", 0.1069, 0.2168, 0.3921], ["C", "2i", 0.1736, 0.4538, 0.1443], ["C", "2i", 0.1795, 0.3906, 0.3117], ["C", "2i", 0.1807, 0.7716, 0.1081], ["C", "2i", 0.2295, 0.6244, 0.0451], ["C", "2i", 0.238, 0.9319, 0.0133], ["C", "2i", 0.2648, 0.4747, 0.4256], ["C", "2i", 0.3291, 0.6429, 0.8807], ["C", "2i", 0.3471, 0.9438, 0.8557], ["C", "2i", 0.3913, 0.8021, 0.7864], ["H", "2i", 0.0112, 0.9792, 0.6384], ["H", "2i", 0.0944, 0.7603, 0.2308], ["H", "2i", 0.1296, 0.3684, 0.0742], ["H", "2i", 0.155, 0.5067, 0.5241], ["H", "2i", 0.2019, 0.0459, 0.0609], ["H", "2i", 0.3385, 0.591, 0.3564], ["H", "2i", 0.3692, 0.3843, 0.4931], ["H", "2i", 0.3604, 0.5305, 0.829], ["H", "2i", 0.4688, 0.819, 0.6599], ["O", "2i", 0.044, 0.1342, 0.2927], ["O", "2i", 0.1034, 0.156, 0.5461], ["O", "2i", 0.3554, 0.2384, 0.8126], ["O", "2i", 0.4607, 0.8839, 0.3646], ["N", "2i", 0.4175, 0.1107, 0.761]], "relaxed_in": "r²SCAN+rVV10", "starting_structure": "a measured one from the Crystallography Open Database"}, "values": {"gap_slope_with_pressure_meV_per_GPa": -131, "gap_slope_with_log_volume_eV": 1.77, "least_direct_gap_slope_with_log_volume_eV": 1.61, "hydrostatic_bulk_modulus_GPa": 13.4}, "ground_state": {"method": "r²SCAN+rVV10", "program": "dft", "energy_above_hull_meV_per_atom": 336, "band_gap_eV": 2.41, "magnetic_order": "none"}, "notes_on_the_results": {"notes": ["With 2% less and more volume (steps of 0.02 in ln V), and the shape and atoms relaxed, the pressure changes by +0.29 and −0.25 GPa, which is a bulk modulus of 13.4 GPa. Each 1% of volume changes a by 0.56%, b by 0.17% and c by 0.28%, and the angles too.", "The r²SCAN+rVV10 gap changes by −39 meV when squeezed and by +32 meV when stretched, so dE/d ln V is 1.77 eV and dE/dP is −131.4 meV per GPa.", "The least direct gap changes by −33 meV when squeezed and by +31 meV when stretched, so its dE/d ln V is 1.61 eV and its dE/dP is −119.4 meV per GPa.", "The remaining notes are on the crystal's structure and ground state.", "Its volume ends 8% smaller and its cell's a ends 6% shorter than in the measured structure from which it began. The calculation leaves out thermal and zero-point expansion."]}, "run_times": {"this_property": ["r²SCAN+rVV10 relaxation in a fixed cell, 11 runs (48 atoms, 96 k-points): from 22 s (6 steps) to 3.0 min (10 steps) on 16 vCPUs, summing to 15 min.", "r²SCAN+rVV10 single point with band energies, 3 runs (48 atoms, 24 k-points, bands at 56 k-points): 7 to 14 s each on 16 vCPUs, summing to 28 s.", "Together these used 4.3 vCPU-hours."]}}